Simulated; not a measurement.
{"formula": "Sb2S6O21", "space_group": "P-1", "property": "point defect", "of": {"defect": "N on O's site", "site": ["O", "2i", 0.3799, 0.092, 0.0929]}, "method": {"name": "HSE06 supercell at one k-point, with the atoms held where r²SCAN+rVV10 left them after a search in PBEsol, and corrected for its size", "program": "VASP 6.6.1, with our DFT code for the band gap and the permittivities, and pydefect 0.10.1 for the correction", "known_error": "Only two deep acceptors' levels were checked, which were 0.06 and 0.13 eV deeper than measured."}, "notes": ["Only the nearest neighbours are listed, so longer bonds may be left out.", "The remaining notes are on the crystal's structure and ground state.", "The gap in r²SCAN+rVV10 is typically 20 to 30% too narrow, by our tests.", "With spin–orbit coupling a gap in r²SCAN+rVV10 is usually too narrow, so it needn't be nearer the real one than the gap without."], "caution": "Some of these results are doubtful; see the notes after them.", "values": {"host_band_gap_eV": 5.97, "stable_charges": [1, 0, -1], "transition_levels": [{"charges": "+1/0", "above_valence_band_eV": 0.61, "below_conduction_band_eV": 5.37}, {"charges": "0/-1", "above_valence_band_eV": 1.3, "below_conduction_band_eV": 4.68}]}, "structure": {"cell": {"a": 6.625, "b": 9.602, "c": 12.172, "alpha": 87.78, "beta": 83.79, "gamma": 83.77}, "sites": [["Sb", "2i", 0.211, 0.4079, 0.2856], ["Sb", "2i", 0.2356, 0.0819, 0.7436], ["S", "2i", 0.0878, 0.3231, 0.9243], ["S", "2i", 0.1097, 0.7005, 0.4563], ["S", "2i", 0.2863, 0.0247, 0.2078], ["S", "2i", 0.3464, 0.4357, 0.7556], ["S", "2i", 0.4301, 0.8091, 0.9096], ["S", "2i", 0.4722, 0.7721, 0.5469], ["O", "2i", 0.0026, 0.2937, 0.4357], ["O", "2i", 0.0548, 0.3405, 0.0404], ["O", "2i", 0.0667, 0.6255, 0.1454], ["O", "2i", 0.0818, 0.8239, 0.3876], ["O", "2i", 0.0891, 0.5694, 0.4009], ["O", "2i", 0.1129, 0.9655, 0.176], ["O", "2i", 0.1753, 0.1752, 0.8983], ["O", "2i", 0.2331, 0.5619, 0.7216], ["O", "2i", 0.2485, 0.1334, 0.2879], ["O", "2i", 0.272, 0.8993, 0.8556], ["O", "2i", 0.287, 0.4109, 0.8865], ["O", "2i", 0.299, 0.311, 0.7024], ["O", "2i", 0.3269, 0.8427, 0.6272], ["O", "2i", 0.3511, 0.6753, 0.4738], ["O", "2i", 0.3797, 0.7828, 0.0238], ["O", "2i", 0.3799, 0.092, 0.0929], ["O", "2i", 0.4093, 0.1442, 0.5287], ["O", "2i", 0.4009, 0.3499, 0.4057], ["O", "2i", 0.4305, 0.562, 0.2495], ["O", "2i", 0.448, 0.9139, 0.2375], ["O", "2i", 0.4889, 0.311, 0.1562]], "relaxed_in": "r²SCAN+rVV10", "starting_structure": "a measured one from the Crystallography Open Database"}, "ground_state": {"method": "r²SCAN+rVV10", "program": "our DFT code", "energy_above_hull_meV_per_atom": 0, "magnetic_order": "none"}, "notes_on_the_results": {"notes": ["Charges from +1 to −1 were calculated, in a supercell of 116 atoms whose images lie 11.1 Å apart. There, at one mean-value k-point, away from Γ, VASP relaxed eleven defect structures with PBEsol, and then, with r²SCAN+rVV10, the best at each charge that the defect held. A relaxation stops, often at its first step in the second functional, once it is predicted to gain under 4 meV more in the first or 8 meV in the second, and that gain is counted. One that runs out of steps may have up to 50 meV left. The size correction (after Kumagai and Oba) uses a static permittivity of 7 to 22 by axis. Of three sites it is on the one that is lowest at a charge of −1, by 0.93 and 1.19 eV in PBEsol. Its other charges were started only there, and on another site its levels may differ. Of the 21 sites that O has, only three were calculated.", "VASP then ran HSE06 on three of the defect's structures and on the perfect cell, with the atoms held. Those are the states that were stable in r²SCAN or might become so, and the hybrid hasn't tested any other charge. The valence-band top is the perfect cell's highest level, moved by r²SCAN's step from its k-point to the true top, and the gap of 6.0 eV is HSE06's by our DFT code. These values leave out spin–orbit coupling, which narrows the ground state's gap by 0.16 eV.", "As the Fermi level rises through the gap, the defect's charge goes from +1 to 0, then −1. (+1/0) lies 0.61 eV above the valence-band top and 5.37 eV below the conduction-band bottom. (0/−1) lies 1.30 eV above the valence-band top and 4.68 eV below the conduction-band bottom.", "Counting from the valence-band top, the study from r²SCAN+rVV10's energies, in the same gap, has (+1/0) at 0.56 eV; (0/−1) at 1.40 eV.", "At a charge of −1, it has 2 S at 1.56 Å, where O had 2 S at 1.61 to 1.65 Å. At a charge of 0, with one unpaired electron and 67% of the atoms' spin on one N, it has 2 S at 1.66 Å, where O had 2 S at 1.61 to 1.65 Å. At a charge of +1, it has 1 O at 1.62 Å and 2 S at 1.66 to 1.75 Å, where O had 2 S at 1.61 to 1.65 Å, and lies 0.6 Å off the site.", "At a charge of +1, HSE06 leaves a force of 0.8 eV/Å, net of any in the perfect cell, on an atom, so that state might gain up to some tenths of an eV by relaxing.", "In the study in r²SCAN, the last hole at a charge of +1 is bound hardly more deeply, if at all, than one that traps itself in the perfect crystal, which gains 1.20 eV with its self-interaction avoided. So it may belong or pass to the host, and that charge may not be stable. HSE06 often makes so wide a gap too narrow, by a few tenths of an eV or, in the widest, by over 2 eV, so levels may lie further from one edge or both than is given, and one just inside the true gap may be missed.", "The remaining notes are on the crystal's structure and ground state.", "The ground state's band edges weren't searched for again with spin–orbit coupling, so its gap with that may be too wide."]}, "run_times": {"this_property": ["Our DFT code, r²SCAN single point, 2 runs (58 atoms): 12 s (12 k-points) and 37 s (60 k-points) on 16 vCPUs (AMD EPYC).", "Our DFT code, r²SCAN single point with band energies, 3 runs (58 atoms): from 29 s (30 k-points, bands at 4 k-points) to 54 s (12 k-points, bands at 87 k-points) on 16 vCPUs (AMD EPYC), summing to 2.1 min.", "Our DFT code, HSE06 single point with band energies (58 atoms, 8 k-points, bands at 4 k-points): 6.4 min on 32 vCPUs (AMD EPYC).", "Our DFT code, r²SCAN DFPT Γ-point phonons, permittivity and Born charges with their ground state (58 atoms, 12 k-points, further k-points of its own for the field's response): 4.3 min on 16 vCPUs (AMD EPYC).", "pydefect, finite-size charge corrections, 12 runs: 2 to 4 s each on 4 vCPUs (AMD EPYC), summing to 34 s.", "Its runs, timed or not, include those on the perfect crystal, and the semilocal search for the defect's structures."]}}